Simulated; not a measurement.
{"film": "amorphous Sn–Zn oxide (Sn:Zn = 1:2)", "defect": "one added H", "series": "Added H atoms in amorphous Sn–Zn oxide (Sn:Zn = 1:2), from site to site", "method": "Plane-wave PAW DFT in our DFT code, at the one k-point (¼, ¼, ¼) and at the film's own fixed lattice. r²SCAN found the structures, with the middle of a smooth cutoff at 330 eV in the searches and then at 540 eV. HSE06, DD-PBE0 and HISS are single points at those structures, at 510 eV. DD-PBE0 has 1/ε∞ = 0.269 of exact exchange, by the film's calculated ε∞, and HISS is a double range-separated hybrid. An even number of electrons was relaxed without spin, and then tested for a lower magnetic state in r²SCAN, but in the hybrids only at saddles with a narrow gap. \"HSE06, relaxed\" is no single point, but has each structure converged again in HSE06. At each charge DFT relaxed starting structures about the site, and for a full shell that stayed there a learned potential proposed more. The lowest form at the site was taken, which needn't be the lowest in the cell. Where hops were searched, it then settled, step by step, into any lower minimum that it reaches with its electrons kept, either over less than 0.2 eV or, if that minimum is no hop away, by a way no higher than its lowest hop. Values are for the settled form unless they say otherwise. H was searched throughout one sphere, of radius 3.5 Å about an O, so its forms lie at different places. At +1 it's a hydroxyl. At −1 it was searched as H⁻ on metal, and separately as a hydroxyl beside two electrons that metals trap within 4.2 Å of the H, and a level takes the lower of those in each method unless it says otherwise. That second search mostly began by drawing two metals together as the O between them made way, or by making room for a lone pair on any Sn, Sb or Ge. It had no learned potential, hops or settling, so how fast its form arises is unknown, and charge 0 wasn't started from it. A formation energy has the Fermi level at the conduction edge, counts O from ½O₂ and H from ½H₂ at rest, and has Kumagai and Oba's correction for a charge's images. A level (q/q′) is the Fermi level at which those charges tie. Levels are counted from the same method's conduction edge in the perfect cell, with its atoms at rest, so a negative one is in the gap and a positive one in the band. That edge is at Γ, from a 2×2×2 mesh. Electrons that spread over more than a quarter of the atoms are the band's, and give no value. Atoms' shares and charges, lengths and harmonic wavenumbers are r²SCAN's. A free energy adds the ideal gas and three modes for each atom that comes or goes, and no other change in the film's vibrations or edges. To see whether the glass itself had relaxed, each full shell's form was undone, with any missing O put back in the best of up to 25 holes. A form one hop away wasn't, and may include such a gain. It's the end of one of the lowest few hops, and others may end lower. A metal counts as bonded to O and to H within 2.6 and 2.35 Å for Sn and 2.5 and 2.25 Å for Zn. A bond to O is broken or made if it passes that by 0.15 Å on both sides. Coordinates are in Å from the O, the vacant site, the H or the middle of two H.", "film's_making": "The film is modelled by 6 cubic and periodic cells of 154 atoms, with no surface and no hydrogen of their own. They're fully oxidised (Sn at +4, Zn at +2), so no cation dopes them, and they have no carriers. A learned potential cooled each from a melt, at 30 K/ps from 1,900 to 700 K, at no pressure. Its cations began mixed at random, and cells so small can't show whether they would separate. 1 more of this film's cells was dropped for beginning to crystallise. r²SCAN relaxed the cells to zero pressure, though a cube keeps a shear stress, mostly of 1 to 2 GPa, and aged them: it put a vacancy (neutral, and +2) or a proton at each O, or a hydride beside each metal atom, relaxed, undid that and relaxed again, and kept forms that were over 0.04 eV lower with no O–O or metal–metal bond. A wider search can still find lower ones. A sputtered or ALD film isn't made so, and its structure may differ.", "known_errors": "A random sample of defects was repeated, across some tens of amorphous oxides of In or Sn with various other cations. At the same structures, 34 r²SCAN levels differed in VASP by 0.03 eV, and 70 formation energies by 0.05 (root mean squares; 2 and 4% of the gap). From each method's conduction edge, 136 levels lay on average 0.53 eV higher in r²SCAN than in the RPA with G₀W₀'s edge, and 0.38 higher in HSE06 (20 and 14% of G₀W₀'s gap). DD-PBE0's and HISS's differed from the RPA's by 2 and 4% of it (root mean squares), though their gaps are 19 and 23% wider. None of those was a one-electron level, or that of a hydroxyl's own search. At 16 sites in ten oxides with other cations than In, Ga and Zn, about 50% more starts were added to r²SCAN's search for a hydroxyl at −1. Fourteen kept their energy within 0.05 eV. One came out 0.09 eV higher, and one 0.74 lower, which lowers its level by about a third of r²SCAN's gap. The following tests are of the same methods in amorphous In–Ga–Zn oxides. At 34 sites r²SCAN's search was repeated with twice the effort and another seed. Of their 60 forms, 49 kept their energy within 0.05 eV. Seven came out lower, by up to 0.4 eV (about 30% of r²SCAN's gap), and four higher, by up to 0.75. Forms in five compositions were relaxed again in cells eight times as large, in r²SCAN at the lower cutoff and with no new search. Some bare vacancies then gave their electrons to the band, and fell by 0.4 to 1.5 eV (30% of r²SCAN's gap or more), so the small cell can hold forms that a film wouldn't. They were all three neutral ones whose filled level lay within 0.3 eV of the conduction edge, three of 13 from there to 0.7, and seven of nine at +1 within 0.6, but none of 13 deeper forms. With electrons kept at the defect, 39 levels moved by 0.05 eV (root mean square; 4% of that gap), and 81 formation energies by 0.06, but 20 others, in which more than five atoms move over 0.5 Å, by 0.18 (15%). Those tests were made before the hydroxyl was searched at −1. With about twice the starts its energy stayed within 0.05 eV at 17 of 24 sites, fell at six, by up to 0.3 eV (about 25% of r²SCAN's gap), and rose at one, by 0.4. A site then also starts from the whole cell's other minima, which lowered about one in eight, by a median of 0.3 eV and up to 1.2. Others may be missed by as much. In cells eight times as large, 20 forms with two electrons trapped beside one H were relaxed again too. Five of the nine whose filled level lay over r²SCAN's conduction edge or within 0.3 eV of it gave them to the band, but none of 11 deeper ones. With their electrons kept, their levels moved by 0.05 eV (root mean square; 3% of r²SCAN's gap). With the hydroxyl, 13 r²SCAN levels differed in VASP by 0.02 eV (2% of the gap), and 11 lay on average 0.57 eV over the RPA's, HSE06's 0.36 over, DD-PBE0's 0.04 under and HISS's 0.06 over (19, 12, 1 and 2% of G₀W₀'s gap). The correction for images puts its whole charge at the H, which by a model of two point charges lowers its level by about 0.02 eV.", "lab_check": "Nothing that this method gives for defects in this film has been checked against measurements. Against six measured amorphous oxides with Sn or Mg, HSE06's gaps were on average 31% too narrow, and HISS's and DD-PBE0's 12 and 15% off (root mean squares). What follows is of the same method in oxides of In, Ga and Zn alone. We found no measured thermodynamic level or formation energy of this defect in an amorphous film, so those and their trends with composition are unchecked. r²SCAN and HSE06 make H a shallow donor in crystalline ZnO, In₂O₃ and β-Ga₂O₃, as H or muonium is observed to be, while DD-PBE0 and HISS put its (+1/−1) level 0.3 eV under β-Ga₂O₃'s conduction edge. In dense amorphous InGaZnO₄ each method makes the lowest H⁺ stabler than the lowest H⁻ up to the conduction edge, in all eight cells, and in HSE06 no neutral atom was stable at any of 58 sites, as measured carriers and muons imply. A hydroxyl beside two trapped electrons, which was searched after that check, is stabler than the cell's lowest H⁺ at the edge in one of them in DD-PBE0 and HISS, and in none in r²SCAN or HSE06. With no bar set, H⁻'s filled level there (at the 50 or so sites where it stood out from the valence band) was on average 27% shallower in HSE06 than a measured state that grows with H but may be OH's, and 3 to 6% deeper in HISS and DD-PBE0. Five of hydrogen's harmonic wavenumbers in crystalline ZnO and In₂O₃ were 5.3% from measured ones in r²SCAN (root mean square, with the stretches' anharmonicity taken out), which just misses our bar of 5%. HSE06's gap of amorphous InGaZnO₄ is 21% under measured ones, and DD-PBE0's and HISS's are 8 to 9% over.", "cell": {"atoms": "Sn22 Zn44 O88", "side_Å": 12.62, "film's_density_g/cm³": 5.98}, "site": "cell 5, site 130, an O that was chosen at random, apart from its cell's others", "cell's_gap_eV": {"r²SCAN": 1.12, "HSE06": 2.26, "DD-PBE0": 3.14, "HISS": 3.18, "HSE06, relaxed": 2.33}, "calculated_static_permittivity_in_the_correction": 14.5, "charges": [{"charge": "+1", "starting_structures": "57, of which 12 went to another place or bonding", "hydrogen_is": "a hydroxyl", "hydrogen": [{"nearest_O_Å": 0.977, "next_O_Å": 2.14, "between_those_O_Å": 3.0, "nearest_O's_metals": "Zn at 2.05 Å (4 O), Zn at 2.06 Å (4 O), Sn at 2.60 Å (6 O)", "Bader_charge_e": 0.6}], "from_the_chosen_site_Å": 2.81, "film's_change": {"furthest_move": "Zn by 1.76 Å", "move_over_0.5_Å": "2 Zn and 2 O", "bonds_broken": "2 Zn–O", "bonds_made": "4 Zn–O"}, "atoms_within_3.5_Å_xyz": "H 0.00 0.00 0.00; O 0.02 0.92 0.33; O 0.84 -1.96 0.19; Zn 1.32 0.82 1.93; Zn 0.34 2.27 -1.18; Zn 2.36 -1.00 -0.67; O -1.56 -1.23 1.97; O 1.56 -0.58 -2.31; Sn -1.87 0.78 2.10; O -3.02 0.69 0.39; O -0.18 0.72 3.19; Zn -1.56 0.56 -2.94; O 0.00 1.52 -3.02; O 2.36 -0.88 2.41", "H's_wavenumbers_cm⁻¹": [3563, 910, 836], "formation_energy_eV": {"r²SCAN": -0.88, "HSE06": -0.68, "DD-PBE0": -0.32, "HISS": -0.4, "HSE06, relaxed": -0.63}, "of_which_the_images'_correction_in_r²SCAN_eV": 0.08, "to_add_for_a_free_energy_eV": {"for its H, against 0.05 bar of H₂": {"100 °C": 0.45}}}, {"charge": "0", "searched_without": "any start from the hydroxyl beside trapped electrons, which with one electron may be a form too, and the lowest", "starting_structures": "2, of which 2 gave electrons to the conduction band", "no_form": "r²SCAN found none here, and the hybrids weren't tried."}, {"charge": "−1", "searched_as": "H⁻ on metal", "starting_structures": "44, of which 9 went to another place or bonding and 11 gave electrons to the conduction band", "hydrogen_is": "H on metal", "hydrogen": [{"nearest_O_Å": 2.539, "its_metals": "Zn at 1.62 Å (3 O), Zn at 1.67 Å (3 O)", "Bader_charge_e": -0.42}], "from_the_chosen_site_Å": 3.53, "film's_change": {"furthest_move": "Zn by 0.94 Å", "move_over_0.5_Å": "1 Zn and 1 O", "bonds_broken": "1 Zn–O", "bonds_made": "1 Sn–O and 1 Zn–O"}, "atoms_within_3.5_Å_xyz": "H 0.00 0.00 0.00; Zn 1.46 -0.14 0.69; Zn -0.17 0.86 -1.42; O -1.44 -0.51 -2.03; Zn -1.67 -1.89 -0.71; O 1.29 1.39 1.96; O -1.80 1.04 1.83; O 0.05 -2.70 -0.64; O -1.52 2.24 -0.71; O 2.87 -0.08 -0.67; O 1.90 -1.78 1.61; O 1.26 1.85 -2.28; Sn -1.38 2.90 1.21", "H's_wavenumbers_cm⁻¹": [1726, 1051, 592], "highest_filled_Kohn–Sham_level_with_over_8%_on_H,_where_near_or_over_the_valence_edge_eV": {"r²SCAN": -1.06, "HSE06": -2.07, "DD-PBE0": -2.94, "HISS": -2.87, "HSE06, relaxed": -2.13}, "formation_energy_eV": {"r²SCAN": 0.65, "HSE06": 0.57, "DD-PBE0": 0.19, "HISS": 0.24, "HSE06, relaxed": 0.52}, "of_which_the_images'_correction_in_r²SCAN_eV": 0.1, "to_add_for_a_free_energy_eV": {"for its H, against 0.05 bar of H₂": {"100 °C": 0.32}}}, {"charge": "−1", "searched_as": "a hydroxyl beside two trapped electrons", "starting_structures": "119, of which 23 went to another place or bonding, 42 gave electrons to the conduction band and 9 trapped their charge elsewhere in the film", "hydrogen_is": "a hydroxyl", "hydrogen": [{"nearest_O_Å": 0.968, "next_O_Å": 2.2, "between_those_O_Å": 2.71, "nearest_O's_metals": "Zn at 2.11 Å (5 O), Zn at 2.12 Å (4 O), Sn at 2.25 Å (3 O)", "Bader_charge_e": 0.55}], "trapped_electrons": {"of_the_highest_filled_level": "Sn with 3 O has 27% (and gains 0.94 e)"}, "from_the_chosen_site_Å": 2.37, "film's_change": {"furthest_move": "O by 1.21 Å", "move_over_0.5_Å": "3 O and 1 Zn", "bonds_broken": "2 Sn–O and 1 Zn–O", "bonds_made": "1 Sn–O and 2 Zn–O"}, "atoms_within_3.5_Å_xyz": "H 0.00 0.00 0.00; O 0.61 -0.56 0.51; O 0.73 0.30 -2.06; Zn 2.29 0.05 -0.61; Zn -0.44 -2.41 0.52; Zn -1.79 1.55 0.98; O -1.01 2.47 -0.59; Sn 0.94 0.30 2.57; O -1.10 0.69 2.54; O -1.28 -2.26 -1.31; Sn -0.56 -1.07 -2.73; Sn 0.44 2.29 -1.96; O -2.14 0.17 -2.22; O 2.13 2.20 -0.86; O -3.12 0.27 0.57", "H's_wavenumbers_cm⁻¹": [3686, 829, 685], "trapped_electrons'_Kohn–Sham_level_eV": {"r²SCAN": -0.45, "HSE06": -1.14, "DD-PBE0": -1.95, "HISS": -1.68, "HSE06, relaxed": -1.2}, "formation_energy_eV": {"r²SCAN": 0.27, "HSE06": 0.07, "DD-PBE0": -0.31, "HISS": -0.2, "HSE06, relaxed": 0.01}, "of_which_the_images'_correction_in_r²SCAN_eV": 0.09, "relaxed_at_+1,_in_r²SCAN_at_the_lower_cutoff": {"over_the_form_given_at_+1_eV": 0.45, "film's_furthest_atom_from_its_first_place_Å": 1.3}}], "level_(+1/−1)_from_the_conduction_edge_eV": {"r²SCAN": 0.57, "HSE06": 0.37, "DD-PBE0": 0.0, "HISS": 0.1, "HSE06, relaxed": 0.32}, "that_level_with_each_form_at_−1_eV": {"searched as H⁻ on metal": {"r²SCAN": 0.76, "HSE06": 0.63, "DD-PBE0": 0.25, "HISS": 0.32, "HSE06, relaxed": 0.57}, "searched as a hydroxyl beside two trapped electrons": {"r²SCAN": 0.57, "HSE06": 0.37, "DD-PBE0": 0.0, "HISS": 0.1, "HSE06, relaxed": 0.32}}, "stable_charge_at_the_conduction_edge,_before_any_hop": {"r²SCAN": "+1", "HSE06": "+1", "DD-PBE0": "+1", "HISS": "+1", "HSE06, relaxed": "+1"}, "those_methods_agree_on_it": true, "notes": ["At charge +1, the film doesn't go back once the defect is undone, but in r²SCAN stays 0.47 eV over where it began.", "In the first form at −1, it settled outside the places or the bonding that were searched, and the values are for where it went.", "In the first form at −1, the film doesn't go back once the defect is undone, but in r²SCAN stays 0.10 eV over where it began.", "In the second form at −1, the film doesn't go back once the defect is undone, but in r²SCAN stays 0.44 eV over where it began."], "note_on_the_runs": "A run of rough relaxations has up to four, with the time of all and the steps of the longest.", "run_times": ["rough r²SCAN relaxations of a search, in our DFT code, 66 runs (154 to 155 atoms): 66 to 1,484 s each on 4 vCPUs (AMD EPYC, Intel Xeon).", "relaxations with a learned potential, and not DFT, 2 runs (155 atoms): 6 s each on one shared H100.", "r²SCAN relaxation and single point, in our DFT code, 7 runs (154 to 155 atoms): 151 to 294 s each on 8 vCPUs (AMD EPYC).", "single points in HSE06, DD-PBE0, HISS, with the search for lower states, in our DFT code, 4 runs (154 to 155 atoms): 36 to 51 s each on one H100.", "HSE06 relaxation and single point, in our DFT code, 4 runs (154 to 155 atoms): 20 to 22 s each on one H100.", "r²SCAN force constants by finite differences, in our DFT code, 3 runs (155 atoms): 147 to 424 s each on 8 vCPUs (AMD EPYC).", "the molecule H₂ in each method, in our DFT code (2 atoms): 237 s on 8 vCPUs (Intel Xeon).", "single points in r²SCAN, HSE06, DD-PBE0, HISS, with the search for lower states, in our DFT code (154 atoms): 103 s on one H100.", "single points in HSE06, with the search for lower states, in our DFT code (154 atoms): 34 s on one H100."]}